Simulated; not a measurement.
{"formula": "RbKCd2P2", "space_group": "P-3m1", "property": "spin–orbit splittings at the band edges", "method": {"name": "r²SCAN with spin–orbit coupling", "program": "dft", "known_error": "In our tests on 11 semiconductors with no atom heavier than tellurium, r²SCAN's split-off energies were typically 5% under the measured ones (in Carrier and Wei, arXiv:cond-mat/0403409), while its gaps are usually too narrow, and its spin splittings have had only one test against measurement (Sakano et al., arXiv:1205.3005)."}, "notes": ["The bands, and so the gap, were made self-consistent with spin–orbit coupling, with no atom moved.", "The crystal has an inversion, which with time reversal keeps every level twofold, so no band's spins are split."], "caution": "The crystal's structure or ground state is in some doubt; see the notes after the results.", "values": {"r²SCAN_gap_without_the_coupling_eV": 0.75, "r²SCAN_gap_with_the_coupling_eV": 0.73, "valence_top_at": "Γ", "conduction_bottom_at": "Γ", "valence_spin_splitting_meV": 0, "valence_spin_splitting_coefficient_α_eV_Å": 0, "conduction_spin_splitting_meV": 0, "conduction_spin_splitting_coefficient_α_eV_Å": 0}, "structure": {"cell": {"a": 4.393, "c": 10.134}, "sites": [["Rb", "1a", 0, 0, 0], ["K", "1b", 0, 0, 0.5], ["Cd", "2d", "1/3", "2/3", 0.2606], ["P", "2d", "1/3", "2/3", 0.7409]], "relaxed_in": "r²SCAN+rVV10", "starting_structure": "a calculated one from the Alexandria database"}, "ground_state": {"method": "r²SCAN+rVV10", "program": "dft", "energy_above_hull_meV_per_atom": 13, "magnetic_order": "none"}, "notes_on_the_results": {"notes": ["Without the coupling, neither edge is a threefold level that lies clear of the other bands, so no split-off energy is given.", "The remaining notes are on the crystal's structure and ground state.", "At its size, the gap in r²SCAN+rVV10 is typically 20 to 40% too narrow, by our tests, and can be under half the real one."]}, "run_times": {"this_property": ["r²SCAN single point, 2 runs (6 atoms): 10 s (81 k-points) and 14 s (243 k-points) on 4 vCPUs (Intel Xeon).", "r²SCAN single point with band energies, 2 runs (6 atoms, 144 k-points): 10 s (bands at 3 k-points) and 23 s (bands at 112 k-points) on 4 vCPUs (Intel Xeon).", "r²SCAN+SOC single point with band energies (6 atoms, 108 k-points, with a search for the band edges over many further k-points): 6 s on 16 vCPUs (AMD EPYC).", "Together these used 5.4 vCPU-minutes."]}}